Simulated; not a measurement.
{"property": "capture of carriers at a defect's level", "host": "hafnon, HfSiO₄", "formula": "HfSiO4", "space_group": "I4_1/amd", "defect": "B on a site of Si", "symbol": "B_Si", "level": "(+1/0)", "series": ["Capture at the levels of B_Si in hafnon, HfSiO₄", "Capture at the (+1/0) level of B_Si in hafnon, HfSiO₄, alone and with a neighbouring defect", "Capture at the (+1/0) level of defects on a site of Si in hafnon, HfSiO₄", "Capture at the (+1/0) level of B on a cation's site, in several hosts"], "method": "Every value is calculated by DFT, and not measured, in our plane-wave PAW DFT code. Each is under its method's name: the screened hybrid HSE06; DD-r²SCAN, which is r²SCAN with a share of 1/ε∞ = 0.269 of unscreened exact exchange; the middle-range hybrid HISS; or plain r²SCAN, whose gap is too narrow. The cell has 180 sites, on r²SCAN's lattice, with one mean-value k-point and smooth cutoffs centred on 510 eV (HSE06 and HISS) and 540 eV (DD-r²SCAN and r²SCAN). Each charge's start came from a search of many sites, shapes and spins in r²SCAN and HSE06, on an earlier build. HSE06 relaxed those starts. To find two states that a downhill path joins, one charge's structure is then given the other charge and relaxed. Each method relaxed both states at those spins, and followed each along the line through the minima, with closed shells kept unpolarised. Lower electronic states were searched for at both minima's structures, and not at the other points. The points take a looser SCF tolerance than the default, which moved a test's energy by under 0.2 meV. Where the carrier leaves its orbital on the defect, the difference of the two curves is extended as a straight line. Levels have Kumagai and Oba's correction (Phys. Rev. B 89, 195205), and count from that method's own band edges. The ions beyond the cell are added, as a second vibration that a point charge displaces, to the relaxation energies, Huang–Rhys factors, light, barriers and cross-sections. Cross-sections follow Alkauskas, Yan and Van de Walle (Phys. Rev. B 90, 075202), on each method's anharmonic curves. All take HSE06's electron–phonon coupling with the bands within 26 meV of the edge, uncorrected for the cell's charge, and a point charge's Sommerfeld factor at HSE06's harmonic mean mass. That analysis is by our own code. There is no spin–orbit coupling, dispersion term, vibrational entropy or narrowing of the gap by vibrations.", "lab_check": {"result": "This kind missed most of the marks that were set before it was compared with measurements. Only its levels passed. The figures are HSE06's, mostly for Si, Ge and GaN, and no gate oxide or silicon nitride was checked.", "levels": "Passed in HSE06 and DD-r²SCAN, and missed in the other two. 55 of 57 were found, and missed by 0.13 eV on average (10% of the gap), and by up to 0.67. DD-r²SCAN's missed by 0.13, HISS's by 0.18 and r²SCAN's by 0.28. Differences within a host missed by 0.14 eV, which is 90% of their mean size, though those over 0.2 eV had the right sign in 93% of pairs. The only three in oxides (Ga₂O₃ and ZnO) were all about 0.4 eV too shallow (34 to 71% of their depth). HSE06's gaps of GaN and AlN are 8% too narrow, and the other hybrids' 5 to 16% too wide. Oxides' gaps may be further off.", "relaxation_energies": "Missed. 20 were too large by 0.17 eV on average (53% of the measured mean), as an offset and not a factor, and the other hybrids' were larger still. In GaN about 0.07 eV of that comes from how the measured ones are defined. Changes within a host were good to 28%, and those over 0.1 eV had the right sign in 96% of pairs. Ten phonon energies were 37% too low, largely as they leave out the ions beyond the cell.", "light": "Missed. All 16 energies were too low, by 0.45 eV on average (17%; DD-r²SCAN's missed by 12% and HISS's by 11%) and by up to 1.3 in ZnO, though changes over 0.2 eV within a host all had the right sign. Ten widths in GaN were within 11% on average, but their order was unreliable.", "cross_sections": "Missed badly. 30 of 44 got a value. The 16 that release under three times their relaxation energy were off by a median factor of 10, and by up to 10⁵. The other 14 were off by a median factor of about 6,000, and by up to 10¹⁰ or more, nearly all too low, as were all 7 at attractive centres.", "barriers": "Missed. The cross-sections' own had a value for only 11, which missed by 0.02 eV on average, or as much as their size. Of the 16 classical barriers on the curves, 8 were under 0.1 eV, and the rest were 0.12 to 2.3 eV. So a high barrier or a small cross-section here doesn't show that the real capture is slow."}, "known_error": "A random sample, of 69 levels of 25 defects, was repeated in HSE06 in a cell about twice as large, at one k-point. In gaps over 2 eV the levels moved by 0.3% of the gap on average, the relaxation energies by 1.5% of their mean and the barriers by 5% of theirs. In narrower gaps those were 1.3%, 7% and 27%, the last mostly in a few cases. Cross-sections typically moved under twofold, but at worst by over 10⁵ (in Ge). By the later, fuller set of those repeats, about one in nine distances between the minima, and one in seven Huang–Rhys factors, moved by 10% or more. Searching 26 crossings in all coordinates changed their barriers by about 20% of their mean, and lowered 5 by over 0.1 eV. In a small cell, VASP's HSE06 repeated 172 sums of the two relaxation energies to 0.3% of their mean in the wider gaps, and to 0.5% in the narrower. In one more it ended in another electronic state, and was 55% higher. A barrier that rests on an extended curve is rough. Searching 61 defects again, with three times the random moves, found a lower state at 7 of their 183 stable charges (4%).", "definitions": "Q is the mass-weighted distance along the straight line from the higher charge's minimum (x = 0) to the lower's (x = 1). A charge's relaxation energy is its energy at the other's structure above its own minimum. Its phonon energy is from the cell's curvature along Q about that minimum, and its Huang–Rhys factor counts the phonons in its relaxation. A barrier on the curves is the least classical energy at which the two states meet, with the carrier at its band's edge. Tunnelling or a crossing off the line can make a real activation energy far lower, and a repulsive centre's field adds to it. Marcus's is (released − λ)²/4λ, for the mean relaxation energy λ, where the two are within twofold. A capture is inverted if it releases more than the final charge's relaxation energy. Light's energies are vertical ones, between the level and that band's edge. They're given where they lie in the gap and both charges keep the carrier on the defect, and don't show that it glows. A width is at half height, for a Gaussian. It takes one vibration along the line for all those in the cell, and so is narrower than they would give wherever soft and stiff ones both take part. A cross-section is for direct capture by many phonons alone, into one final structure, and is the coefficient over √(3kT/m), with the density-of-states mass. It leaves out capture through excited or hydrogen-like states, other vibrations, Auger capture and light, so a real one can be far larger. The carrier is taken to be in its band, though many oxides trap holes by themselves. A host's atom between the sites, with an empty site beside it, has sometimes just swung aside by about 1 Å, with its bonds whole. A small v is a vacancy.", "notes_with_values_in_HSE06_unless_they_name_another_method": ["Some of these results are doubtful; see the notes after them."], "band_gap_eV": {"HSE06": 7.24, "DD-r²SCAN": 8.59, "HISS": 8.21, "r²SCAN": 5.99}, "level_above_valence_band_eV": {"HSE06": 0.66, "DD-r²SCAN": 1.45, "HISS": 1.22, "r²SCAN": -0.08}, "distance_between_the_minima_u½Å": {"HSE06": 3.09, "DD-r²SCAN": 3.42, "HISS": 3.45, "r²SCAN": 2.21}, "longest_move_of_an_atom_Å": {"HSE06": 0.19, "DD-r²SCAN": 0.39, "HISS": 0.39, "r²SCAN": 0.08}, "part_of_each_relaxation_energy_from_ions_beyond_the_cell_eV": 0.31, "states": [{"charge": 1, "net_spin_μB": 2, "structure_in_HSE06": "One B lies on a 4-fold site of Si, with 4 O at 1.41 to 1.55 Å.", "relaxation_is_a_rough_one_from_an_extended_curve_in": "HSE06 and r²SCAN", "relaxation_energy_eV": {"HSE06": 1.08, "DD-r²SCAN": 1.46, "HISS": 1.58, "r²SCAN": 0.65}, "phonon_energy_meV": {"HSE06": 28, "DD-r²SCAN": 38, "HISS": 38, "r²SCAN": 21}, "Huang_Rhys_factor": {"HSE06": 31.0, "DD-r²SCAN": 33.0, "HISS": 36.0, "r²SCAN": 19.0}}, {"charge": 0, "net_spin_μB": 1, "structure_in_HSE06": "One B lies on a 4-fold site of Si, with 4 O at 1.45 to 1.63 Å.", "relaxation_energy_eV": {"HSE06": 1.24, "DD-r²SCAN": 1.58, "HISS": 1.66, "r²SCAN": 0.75}, "phonon_energy_meV": {"HSE06": 33, "DD-r²SCAN": 33, "HISS": 34, "r²SCAN": 27}, "Huang_Rhys_factor": {"HSE06": 32.0, "DD-r²SCAN": 41.0, "HISS": 43.0, "r²SCAN": 20.0}}], "electron_capture": {"reaction": "B_Si(+1) + e⁻ → B_Si(0)", "centre": "attractive", "energy_released_eV": {"HSE06": 6.58, "DD-r²SCAN": 7.14, "HISS": 6.99, "r²SCAN": 6.07}, "barrier_rests_on_an_extended_curve_in": "HSE06, DD-r²SCAN and HISS", "barrier_on_the_curves_eV": {"HSE06": "over 2.5", "DD-r²SCAN": "over 2.5", "HISS": "over 2.5", "r²SCAN": "over 2.5"}, "Marcus's_barrier_eV": {"HSE06": "over 2.5", "DD-r²SCAN": "over 2.5", "HISS": "over 2.5", "r²SCAN": "over 2.5"}, "emitted_light_eV": {"HSE06": 5.35, "DD-r²SCAN": 5.56, "HISS": 5.32, "r²SCAN": 5.33}, "its_width_at_0_K_eV": {"HSE06": 0.49, "DD-r²SCAN": 0.54, "HISS": 0.58, "r²SCAN": 0.5}, "doubts_on_the_cross_section": "In HSE06 the capture releases over three times its relaxation energy, where one vibration gives far too little, and other routes usually take over. An attractive centre often captures much faster through its hydrogen-like states.", "direct_multiphonon_cross_section_at_300_K_cm²": {"HSE06": "under 1e-24", "HISS": "under 1e-24", "r²SCAN": "under 1e-24"}, "in_HSE06": {"coupling_eV_per_u½Å": 0.0057, "coupling_taken_at": "B_Si(+1)", "Sommerfeld_factor_at_300_K": 23.0}}, "hole_capture": {"reaction": "B_Si(0) + h⁺ → B_Si(+1)", "centre": "neutral", "energy_released_eV": {"HSE06": 0.66, "DD-r²SCAN": 1.45, "HISS": 1.22, "r²SCAN": -0.08}, "barrier_rests_on_an_extended_curve_in": "HSE06, DD-r²SCAN, HISS and r²SCAN", "barrier_on_the_curves_eV": {"HSE06": 0.05, "DD-r²SCAN": 0.0, "HISS": 0.03}, "Marcus's_barrier_eV": {"HSE06": 0.05, "DD-r²SCAN": 0.0, "HISS": 0.02, "r²SCAN": 0.22}, "absorbed_light_that_frees_the_carrier_eV": {"HSE06": 1.9, "DD-r²SCAN": 3.03, "HISS": 2.88, "r²SCAN": 0.67}, "direct_multiphonon_cross_section_at_300_K_cm²": {"HSE06": 4.4e-15, "HISS": 8.1e-15, "r²SCAN": 3.1e-18}, "its_range_among_the_hybrids_in_decades": 0.3, "in_HSE06": {"coupling_eV_per_u½Å": 0.024, "coupling_taken_at": "B_Si(+1)", "Sommerfeld_factor_at_300_K": 1.0, "coefficient_at_300_K_cm³_per_s": 2.7e-08, "cross_section_cm²": {"150 K": 4.5e-15, "450 K": 4.4e-15}, "its_activation_energy_near_300_K_eV": 0.0}}, "agreement_between_methods": {"the_level_lies": {"in the gap's lower half": "HSE06, DD-r²SCAN and HISS", "outside the gap": "r²SCAN"}, "the_lower_barrier_on_the_curves_is": {"the hole's": "HSE06, DD-r²SCAN, HISS and r²SCAN"}, "the_electron's_capture_is": {"inverted": "HSE06, DD-r²SCAN, HISS and r²SCAN"}, "the_hole's_capture_is": {"not inverted": "HSE06, DD-r²SCAN, HISS and r²SCAN"}, "range_of_λ_among_the_hybrids_as_percent_of_its_mean": 32}, "atoms_in_HSE06": {"orbital_that_takes_the_carrier": "By Löwdin's projections at x = 0.5 and one k-point, which can make like atoms differ, it has 57% on O3 (mostly p), 8% on O2 (mostly p) and 8% on O1 (mostly p), and 1% on the half of the atoms that is furthest from the defect.", "bonds_and_near_distances_that_change_most_Å_from_+1_to_0": ["O3–Hf1 2.459 → 2.247", "O3–Hf2 2.321 → 2.141", "Hf2–O7 2.050 → 2.146", "O8–Hf2 2.219 → 2.311", "Hf3–O5 2.390 → 2.298", "Hf4–O6 2.388 → 2.297"], "columns": "atom | place at x = 0, in Å from the defect's middle | move to x = 1, in Å | moments at x = 0 and 1, in μB | Bader charges likewise", "nearest_atoms": ["B1 | 0.00 0.00 0.00 | 0.00 0.17 0.08 | 0.03 0.01 | 2.42 2.42", "O1 | 1.15 0.00 -0.81 | -0.01 0.07 0.00 | 0.10 0.04 | -1.46 -1.47", "O2 | -1.15 0.00 -0.81 | 0.01 0.07 0.00 | 0.10 0.04 | -1.46 -1.47", "O3 | 0.00 1.15 1.03 | 0.00 0.01 0.12 | 0.79 0.02 | -0.90 -1.49", "O4 | 0.00 -1.15 1.03 | 0.00 0.01 0.02 | 0.79 0.80 | -0.90 -0.87", "Hf1 | 0.00 0.00 3.21 | 0.00 0.05 -0.10 | 0.00 0.00 | 2.84 2.85", "O5 | 2.00 0.00 2.66 | 0.06 -0.03 0.05 | 0.04 0.01 | -1.52 -1.53", "O6 | -2.00 0.00 2.66 | -0.05 -0.03 0.05 | 0.04 0.01 | -1.52 -1.53", "Hf2 | 0.00 3.39 1.64 | 0.00 -0.15 -0.02 | 0.01 0.00 | 2.84 2.85", "O7 | -0.01 5.40 1.25 | 0.00 -0.04 -0.01 | 0.00 0.00 | -1.52 -1.54", "Hf3 | 3.31 0.00 4.66 | -0.02 0.00 -0.01 | 0.00 0.00 | 2.85 2.85", "Hf4 | -3.31 0.00 4.66 | 0.02 0.00 -0.01 | 0.00 0.00 | 2.85 2.85", "O8 | 0.00 4.51 3.56 | 0.00 -0.01 0.01 | 0.00 0.00 | -1.53 -1.54"]}, "curves_in_HSE06": {"columns": "x | Q in u½Å | the cell's energy in eV above its own minimum, of B_Si(+1) | of B_Si(0). Brackets mark a point that the curve leaves out, as one charge's electrons are changing their state there or before it, and a dash one that wasn't obtained.", "points": ["-1.71 | -5.28 | 2.398 | –", "-1.24 | -3.85 | 1.394 | –", "-0.81 | -2.51 | 0.597 | (2.158)", "-0.40 | -1.23 | 0.144 | 1.456", "0.00 | 0.00 | 0.000 | 0.932", "0.25 | 0.77 | 0.056 | 0.587", "0.50 | 1.55 | 0.218 | 0.279", "0.75 | 2.32 | 0.455 | 0.073", "1.00 | 3.09 | (0.692) | 0.000", "1.35 | 4.17 | (0.948) | 0.155", "1.68 | 5.20 | – | 0.616", "2.01 | 6.22 | – | 1.417", "2.35 | 7.25 | – | 2.620"]}, "host_crystal": {"primitive_cell_Å": ["3.2906 3.2906 2.9854", "-3.2906 -3.2906 2.9854", "3.2906 -3.2906 -2.9854"], "supercell_matrix": [[3, 1, 1], [-1, 0, 2], [-2, -3, -2]], "nearest_image_Å": 13.7, "means_over_directions_in_r²SCAN": {"optical_permittivity": 3.72, "static_permittivity": 11.6, "mean_longitudinal_optical_phonon_meV": 95}, "masses_of_one_band_and_valley_in_HSE06": {"electron": {"density_of_states": 6.1, "harmonic_mean": 2.6}, "hole": {"density_of_states": 3.6, "harmonic_mean": 2.3}}}, "notes_on_the_results": {"notes_with_values_in_HSE06_unless_they_name_another_method": ["The search for starts, in HSE06 or r²SCAN, met a state well under its own lowest B_Si(+1), at this charge or another, in which the host had rearranged further or another defect had formed. That state wasn't taken as a start.", "In HSE06 the carrier moves to other atoms on the way to the conduction band, and the curves follow it. Its first orbital might give a lower barrier.", "In DD-r²SCAN an atom ended over 0.25 Å from its start, so the values are for another structure than HSE06's.", "In DD-r²SCAN and HISS the carrier changes its orbital on the defect between the minima. The curves keep to one orbital, so barriers beyond that change are less sure.", "In r²SCAN the level lies outside the gap, so one of the two charges would give up its carrier to a band."]}, "run_times": ["HSE06 relaxation and search for lower electronic states in our DFT code, 3 runs (180 atoms): 36 to 57 s each on one H100.", "HSE06 in our DFT code: both charges' relaxations, the points of both curves, and the searches for lower electronic states (180 atoms): 345 s on one H100.", "HSE06 relaxation of the perfect supercell, and band edges in the primitive cell, in our DFT code (180 atoms): 23 s on one H200.", "HSE06 electron–phonon couplings with the band edges in our DFT code (180 atoms): 356 s on one H100.", "DD-r²SCAN in our DFT code: both charges' relaxations, the points of both curves, and the searches for lower electronic states (180 atoms): 513 s on one H100.", "DD-r²SCAN relaxation of the perfect supercell, and band edges in the primitive cell, in our DFT code (180 atoms): 21 s on one H200.", "HISS in our DFT code: both charges' relaxations, the points of both curves, and the searches for lower electronic states (180 atoms): 428 s on one H100.", "HISS relaxation of the perfect supercell, and band edges in the primitive cell, in our DFT code (180 atoms): 57 s on one H200.", "r²SCAN in our DFT code: both charges' relaxations, the points of both curves, and the searches for lower electronic states (180 atoms): 1,918 s on 32 vCPUs (AMD EPYC 9755).", "r²SCAN relaxation of the perfect supercell, and band edges in the primitive cell, in our DFT code (180 atoms): 29 s on 32 vCPUs (AMD EPYC)."]}